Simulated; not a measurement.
{"formula": "Sr2LaBiO6", "space_group": "P2_1/c", "property": "Bader charges", "method": {"name": "r²SCAN, with Bader's analysis of the density", "program": "our DFT code", "known_error": "In our tests on over 100 crystals, our DFT code's and VASP's mean charges of an element differed by 0.01 e in the median, and by about 0.3 e at most, in perchlorates, where our DFT code's match a calculation with all the electrons."}, "notes": ["A Bader charge is not an oxidation state: in a salt it's usually smaller, and in an alloy it also counts how the atoms share the space.", "Our own script averages the atoms' charges, and gives any maximum of the density on a bond between two like atoms of a non-metal or metalloid to those atoms.", "The values leave out spin–orbit coupling.", "The remaining notes are on the crystal's structure and ground state.", "The gap in r²SCAN is typically 20 to 30% too narrow, by our tests."], "caution": "The crystal's structure or ground state is in some doubt; see the notes after the results.", "structure": {"cell": {"a": 5.986, "b": 6.184, "c": 10.441, "beta": 124.68}, "sites": [["Sr", "4e", 0.2628, 0.0493, 0.7484], ["La", "2a", 0, 0, 0], ["Bi", "2d", 0.5, 0, 0.5], ["O", "4e", 0.1603, 0.0468, 0.2675], ["O", "4e", 0.2681, 0.6883, 0.0521], ["O", "4e", 0.3797, 0.2186, 0.0624]], "relaxed_in": "r²SCAN", "starting_structure": "a calculated one from the Materials Project"}, "values": {"mean_charges_e": {"Sr": 1.62, "La": 2.11, "Bi": 2.57, "O": -1.32}, "mean_basin_volumes_Å3": {"Sr": 17.3, "La": 18.2, "Bi": 12.6, "O": 15.6}}, "ground_state": {"method": "r²SCAN", "program": "our DFT code", "energy_above_hull_meV_per_atom": 0, "magnetic_order": "none"}, "notes_on_the_results": {"notes": ["The remaining notes are on the crystal's structure and ground state.", "Learned potentials relaxed some other structures of this formula and put them higher, and DFT didn't calculate them, so one may still be lower."]}, "run_times": {"this_property": ["Our DFT code, r²SCAN single point with Bader charges (20 atoms, 120 k-points): 13 s on 16 vCPUs (AMD EPYC)."]}}